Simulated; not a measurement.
{"formula": "MgZn7O8", "space_group": "Cm", "property": "self-trapping of a carrier as a small polaron", "of": {"carrier": "hole"}, "method": {"name": "r²SCAN supercell at one k-point, searched from several distortions in PBEsol, with the carrier's self-interaction avoided by taking its energy from an orbital of the distorted, neutral cell and its forces from a run with a twentieth of it", "program": "VASP 6.6.1, with our DFT code for the permittivities", "known_error": "In 34 cases in oxides and halides, of which only three were free holes, it agreed with measurement on whether a carrier traps itself."}, "notes": ["Only a few of the crystal's bonds and sites were distorted, so a trap elsewhere isn't ruled out.", "The remaining notes are on the crystal's structure and ground state.", "The gap of an oxide of Zn, Cd, In or tetravalent Sn in r²SCAN is often half the real one."], "values": {"trapping_energy_eV": 0.0}, "structure": {"cell": {"a": 10.398, "b": 6.478, "c": 7.649, "beta": 132.82}, "sites": [["Mg", "2a", 0, 0, 0], ["Zn", "2a", 0.0854, 0, 0.6678], ["Zn", "2a", 0.5023, 0, 0.0019], ["Zn", "2a", 0.5832, 0, 0.6656], ["Zn", "4b", 0.2499, 0.2514, 0.4994], ["Zn", "4b", 0.3349, 0.2482, 0.167], ["O", "2a", 0.1894, 0, 0.9999], ["O", "2a", 0.2754, 0, 0.6672], ["O", "2a", 0.6926, 0, 0.0006], ["O", "2a", 0.775, 0, 0.6682], ["O", "4b", 0.0245, 0.2493, 0.166], ["O", "4b", 0.441, 0.2505, 0.5001]], "relaxed_in": "r²SCAN", "starting_structure": "an ordered model of a disordered alloy, made by putting other elements into a structure from the Materials Project or the Crystallography Open Database and relaxing it with the learned potential PET-OMat"}, "ground_state": {"method": "r²SCAN", "program": "our DFT code", "energy_above_hull_meV_per_atom": 12, "magnetic_order": "none"}, "notes_on_the_results": {"notes": ["The supercell has 64 atoms, and its images lie 10.0 Å apart. In that cell, at one mean-value k-point, away from Γ, VASP relaxed four starting distortions with PBEsol, in which none bound the hole, and then the likeliest of them with r²SCAN. In r²SCAN, at that k-point, the undistorted cell's highest filled orbital is 63% on O and 37% on Zn, counting only what lies within spheres about the atoms.", "No self-trapped hole was found. From the likeliest starting structure it spread too far to count as localised in both functionals, even when the forces that it exerts on the atoms were artificially increased. So the trapping energy is given as 0. A large polaron, wider than the cell, isn't ruled out.", "A starting distortion around a single atom was calculated for O and Zn, and for no other element. A lower state may have been missed, since the starting structures covered two of the six sites of O and two of the five sites of Zn. The valence-band top is mixed with Zn's 3d levels, which r²SCAN puts too high. That favours a free hole, so a hole that would trap itself may have been missed."]}, "run_times": {"this_property": ["Our DFT code, r²SCAN single point (16 atoms, 45 k-points): 9 s on 4 vCPUs (AMD EPYC 9R45).", "Our DFT code, r²SCAN DFPT Γ-point phonons, permittivity and Born charges with their ground state (16 atoms, 96 k-points, 336-point k-mesh for the density and further k-points of its own for the field's response): 19 min on 4 vCPUs (Intel Xeon Platinum 8488C).", "pydefect, finite-size charge corrections: 2 s on 4 vCPUs (AMD EPYC)."]}}